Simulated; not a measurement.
{"formula": "TlCuThSe3", "space_group": "Cmcm", "property": "point defect", "of": {"defect": "Cu on Th's site"}, "method": {"name": "r²SCAN+rVV10 supercell at one k-point, searched from several starting structures in PBEsol, corrected for its size, and set against HSE06's band edges", "program": "VASP 6.6.1, with our DFT code for the band edges and the permittivity, and pydefect 0.10.1 for the correction"}, "notes": ["Charges from +3 to −3 were calculated, in a supercell of 48 atoms whose images lie 9.5 Å apart. There, at one mean-value k-point, away from Γ, VASP relaxed 26 defect structures with PBEsol, and then, with r²SCAN+rVV10, the best at each charge that the defect held. A relaxation stops, often at its first step in the second functional, once it is predicted to gain under 4 meV more in the first or 8 meV in the second, and that gain is counted. One that runs out of steps may have up to 50 meV left. The size correction (after Kumagai and Oba) uses a static permittivity of 15 to 21 by axis.", "Where Cu has a partly filled d or f shell, its levels are less sure, since r²SCAN misplaces such a shell. Much of the conduction-band bottom lies on Th, whose 5f levels r²SCAN+rVV10 misplaces, so the defect's levels are less sure than usual.", "The remaining notes are on the crystal's structure and ground state.", "r²SCAN+rVV10 puts Cu's and Ag's filled d levels too high, so such a compound's gap is typically 0.6 to 1.1 eV too narrow, and can close."], "caution": "Some of these results are doubtful; see the notes after them.", "structure": {"cell": {"a": 4.173, "b": 14.232, "c": 10.887}, "sites": [["Tl", "4c", 0, 0.2518, 0.25], ["Cu", "4c", 0, 0.5343, 0.25], ["Th", "4a", 0, 0, 0], ["Se", "4c", 0, 0.9328, 0.25], ["Se", "8f", 0, 0.367, 0.5664]], "relaxed_in": "r²SCAN+rVV10", "starting_structure": "a measured one from the Crystallography Open Database"}, "values": {"host_band_gap_eV": 2.26, "stable_charges": [1, -1, -2, -3], "further_charges_may_be_stable": true, "transition_levels": [{"charges": "+1/-1", "above_valence_band_eV": 0.23, "below_conduction_band_eV": 2.03}, {"charges": "-1/-2", "above_valence_band_eV": 0.8, "below_conduction_band_eV": 1.46}, {"charges": "-2/-3", "above_valence_band_eV": 0.85, "below_conduction_band_eV": 1.41}], "formation_energy_with_fermi_level_at_valence_band_top_eV": {"+3": 2.33, "+1": 1.86, "0": 2.11, "-1": 2.33, "-2": 3.12, "-3": 3.97}, "formation_energy_with_fermi_level_in_mid_gap_eV": 0.58, "growth_for_these_energies": {"favours_the_defect": "most", "chemical_potentials_from_elements_at_0_K_eV": {"Cu": -0.32, "Th": -5.93}, "in_equilibrium_with": ["solid TlCu₂Se₂ from the Materials Project", "solid Tl₄ThSe₄ from Alexandria", "solid Th₂Se₅ from the Materials Project"]}, "opposite_growth": {"chemical_potentials_from_elements_at_0_K_eV": {"Cu": 0.0, "Th": -4.23}, "in_equilibrium_with": ["elemental Cu", "solid ThSe₂ from the Materials Project", "solid Tl₂ThSe₃ from Alexandria"], "adds_to_formation_energy_eV": 1.37}, "unpaired_electrons": {"+1": 2, "-1": 0, "-2": 1, "-3": 0}}, "ground_state": {"method": "r²SCAN+rVV10", "program": "our DFT code", "energy_above_hull_meV_per_atom": 0, "magnetic_order": "none"}, "notes_on_the_results": {"notes": ["Aligned by the mean electrostatic potential, HSE06's valence-band top lies 0.33 eV below r²SCAN+rVV10's, and its conduction-band bottom 0.05 eV above r²SCAN+rVV10's, whose gap is 1.88 eV with the supercell's settings. These values leave out spin–orbit coupling, which narrows the ground state's gap by 0.02 eV. Unless it is said below, a deep level stays put while those edges move, so its depth changes by that edge's shift.", "The level (+1/−1) takes more than one electron at once, but there the charge 0 lies 0.02 eV higher, so near that a negative U isn't shown. At a charge of +1 the hole has a wide orbital made of the band's own states, so that hole's energy is counted from the valence-band top, and moves with it from r²SCAN to HSE06.", "At a charge of −3, it has 3 Se at 2.37 to 2.43 Å and 2 Cu at 2.54 to 3.54 Å, where Th had 6 Se at 2.90 Å and 4 Cu at 3.46 Å (of which 2 Cu are now 3.99 to 4.67 Å away and 3 Se are now 3.57 to 3.95 Å away), and lies 1.3 Å off the site. At a charge of −2, with one unpaired electron and 42% of the atoms' spin on one Cu, it has 6 Se at 2.58 to 2.89 Å and 4 Cu at 3.48 to 3.54 Å, where Th had 6 Se at 2.90 Å and 4 Cu at 3.46 Å. At a charge of −1, it has 6 Se at 2.47 to 2.98 Å and 4 Cu at 3.46 to 3.51 Å, where Th had 6 Se at 2.90 Å and 4 Cu at 3.46 Å. At a charge of +1, with two unpaired electrons and 48% of the atoms' spin on two Se and four Cu, it has 6 Se at 2.46 to 2.88 Å and 4 Cu at 3.46 to 3.49 Å, where Th had 6 Se at 2.90 Å and 4 Cu at 3.46 Å.", "At a charge of +3 it or the atoms near it can rearrange, but the best such structure that was found misses being stable by 0.47 eV where it comes nearest: it has 6 Se at 2.41 to 2.98 Å and 2 Cu at 3.19 to 3.22 Å, where Th had 6 Se at 2.90 Å and 4 Cu at 3.46 Å (of which 2 Cu are now 3.70 to 3.78 Å away), and lies 0.5 Å off the site, and 2 Se atoms have moved 0.9 Å towards the defect's site, and two Se have formed a bond of 2.48 Å.", "The following capture's numbers are only for information, and aren't settled, since its level may in truth be shallow. At a charge of −2 the defect can capture an electron from the conduction-band bottom, which frees 1.41 eV. The atoms then move, by 14.8 amu^½ Å in mass-weighted distance, and give 0.86 eV to phonons, so the emission peaks at 0.55 eV. Of that relaxation, 0.17 eV is the correction for the cell's size, mostly for the ions' polarisation beyond it. The motion and its forces are only those within the cell. By the forces that set off that motion, the phonons' mean energy is 8 meV, and so the Huang–Rhys factor is 113. That makes the band 0.19 eV wide at half its height in the cold, and 0.50 eV at 300 K. The two states' parabolas cross 0.09 eV up, which is the classical barrier to capture without light. Any error in HSE06's gap passes into these energies.", "These further numbers aren't settled. A state at a charge of +2 isn't counted, since a carrier is too loosely held for this method to be trusted on its energy. If it is counted, then by r²SCAN+rVV10's own states, at +3, +2, +1, 0, −1, −2 and −3, (+2/+1) lies 0.01 eV above the valence-band top. A carrier in a wide orbital is counted from its band edge there, and moves with it from r²SCAN to HSE06. The energy of so spread a hole depends on the cell. At its one k-point, the perfect crystal's highest filled level lies 0.03 eV below the valence-band top.", "With the Fermi level less than 0.93 eV below the conduction-band bottom its energy is below zero, so it would form until it had pushed the Fermi level back.", "The depth of the level (−2/−3) is nearly all the valence-band top's move to HSE06's and the size correction, so it may in truth be shallow. The charge −2 is stable by only 0.02 eV, which is within this method's error, so it may not be stable at all. Each charge's spin was chosen at a k-point that splits degenerate levels, and in PBEsol unless another came close there, so a higher one may be the true one. Only the nearest neighbours are listed, so longer bonds may be left out."], "on_the_method": {"known_error": "This sort of defect wasn't checked systematically, but donors' levels deeper than 0.1 eV were 0.4 eV from measured ones on average, and anion vacancies' 0.6 eV; formation energies were 0.5 eV off for Schottky and Frenkel pairs, nearly all in halides, and a like calculation of neutral oxygen vacancies was 0.8 eV off."}}, "run_times": {"this_property": ["Our DFT code, r²SCAN single point, 2 runs (12 atoms): 15 s (48 k-points) and 26 s (144 k-points) on 4 vCPUs (AMD EPYC).", "Our DFT code, r²SCAN single point with band energies (12 atoms, 48 k-points, bands at 52 k-points): 11 s on 16 vCPUs (AMD EPYC).", "Our DFT code, r²SCAN single point with band energies (12 atoms, 48 k-points, bands at 16 k-points): 23 s on 4 vCPUs (AMD EPYC).", "Our DFT code, HSE06 single point with band energies (12 atoms, 48 k-points, bands at 2 k-points): 3.6 min on 16 vCPUs (Intel Xeon).", "Our DFT code, r²SCAN single point with band energies (12 atoms, 81 k-points, bands at 4 k-points): 17 s on 4 vCPUs (Intel Xeon).", "Our DFT code, r²SCAN DFPT Γ-point phonons, permittivity and Born charges with their ground state (12 atoms, 81 k-points, further k-points of its own for the field's response): 50 s on 16 vCPUs (AMD EPYC).", "pydefect, finite-size charge corrections, 34 runs: 1 to 4 s each on 4 vCPUs, summing to 65 s.", "Its runs, timed or not, include those on the perfect crystal, and any on an element, but not those behind its hull of competing phases."]}}